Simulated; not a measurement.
{"formula": "Cs3Fe2Cl9", "space_group": "P-3m1", "property": "orbital make-up of the electronic states", "method": {"name": "r²SCAN+U+rVV10 (U = 2.5 eV on Fe), with Löwdin's projections of the states", "program": "our DFT code", "known_error": "In our tests on eleven compounds of Cr to Ni, VASP's U, which acts on other orbitals than our DFT code's, gave the d states 1 to 9 points more of the valence edge, in one made the lowest empty state another band's, and moved the d states' centre up by up to 0.4 eV and the anion's p down by up to 0.6 in the five where those were compared, while another choice of orbitals often changes a share by 10 to 60% of itself."}, "notes": ["Our DFT code projects the states on free atoms' orbitals, made orthogonal by Löwdin's method, and our own script averages over energy, so counts and shares are approximate.", "A shell's centre is the mean energy of the middle 80% of its filled states, over all its element's atoms, and its marks are the means around their 10% and 90% points. Its count includes its share of the bonds, so a formally empty shell has one too.", "Energies are from the valence-band top, and states are counted down to −12 eV, or −17 for Cs 5p and Cl 3p. A shell may have gaps between its marks, so its centre is a mean and needn't be a level. Weight in a distant band can pull a mark far out, and the centre too.", "The U lowers the filled states of the shell that it acts on and raises the empty ones, so these figures depend on its size.", "The shares of the highest filled and the lowest empty state are means over any states that are degenerate with them. Those within 0.3 eV can differ, since a flatter band nearby can outweigh that state.", "The rest of the states lies in shells that aren't named, such as most elements' outer s, or in no orbital, as between the atoms. Most metals' empty p shells aren't projected on, so their neighbours' counts and shares take in part of that weight.", "The empty d shell of Cs isn't projected on, so the other atoms' shares take in part of that weight.", "These states are calculated without spin–orbit coupling, which would split Cs 5p.", "The remaining notes are on the crystal's structure and ground state.", "A real form can lie above another if it is made at high pressure or temperature. DFT can also misrank two forms, as r²SCAN puts rutile above anatase, and hcp Co above bcc.", "In our tests on five chlorides and bromides, the gap in r²SCAN with a U was up to 1.5 eV too narrow.", "r²SCAN+U+rVV10 can choose the wrong magnetic order, or give one to a crystal that really has none."], "values": {"filled_shells": {"Cs 5p": {"electrons_per_atom": 6.0, "centre_eV": -5.64, "lower_mark_eV": -5.8, "upper_mark_eV": -5.0}, "Fe 3d": {"electrons_per_atom": 5.8, "centre_eV": -5.66, "lower_mark_eV": -6.3, "upper_mark_eV": -1.7}, "Cl 3p": {"electrons_per_atom": 5.6, "centre_eV": -1.32, "lower_mark_eV": -3.3, "upper_mark_eV": -0.3}}, "shares_within_0.3_eV_of_the_valence_band_top_percent": {"Cl 3p": 96, "Fe 3d": 3, "the rest": 1}, "shares_within_0.3_eV_of_the_conduction_band_bottom_percent": {"Fe 3d": 84, "Cl 3p": 13, "the rest": 2}, "shares_of_the_highest_filled_state_percent": {"Cl 3p": 97, "Fe 3d": 3, "the rest": 1}, "shares_of_the_lowest_empty_state_percent": {"Fe 3d": 73, "Cl 3p": 21, "the rest": 6}}, "structure": {"cell": {"a": 7.1, "c": 8.819}, "sites": [["Cs", "1a", 0, 0, 0], ["Cs", "2d", "1/3", "2/3", 0.3394], ["Fe", "2d", "1/3", "2/3", 0.8194], ["Cl", "3e", 0.5, 0, 0], ["Cl", "6i", 0.1747, 0.8253, 0.684]], "relaxed_in": "r²SCAN+U+rVV10 (U = 2.5 eV on Fe)", "starting_structure": "a calculated one from the Materials Project"}, "ground_state": {"method": "r²SCAN+U+rVV10", "program": "our DFT code", "energy_above_hull_meV_per_atom": 29, "magnetic_order": "antiferromagnetic"}, "notes_on_the_results": {"notes": ["The highest energy at which Cs 5p holds most of the states is −5.45 eV, and the next band begins 0.85 eV above that.", "The remaining notes are on the crystal's structure and ground state.", "The crystal lies 29 meV per atom above another structure of this formula, a measured one (COD 4031468) in space group P6_3/mmc."]}, "run_times": {"this_property": ["Our DFT code, r²SCAN+U+rVV10 single point with density of states (14 atoms, 48 k-points, 567-point k-mesh for the density of states, spin-polarised): 63 s on 16 vCPUs (AMD EPYC)."]}}